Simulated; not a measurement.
{"formula": "Ag4Hg3Sn2Se9", "space_group": "P1", "property": "second-order optical susceptibility", "method": {"name": "r²SCAN perturbation theory to third order, for the electrons at low frequency with the ions held, on the structure from r²SCAN+rVV10", "program": "The DFT code, with our own scripts for the figures over directions", "known_error": "The error of these figures isn't known, since our tests against measurement counted no such run."}, "notes": ["The response has local fields but no excitons, and keeps r²SCAN's own gap, which is about 0.5 eV on its k-mesh, though a mesh can miss the band edges.", "Where a cation has a lone pair, as Pb, Bi and Sn can, r²SCAN can greatly overstate the polar distortion, as it did in PbTiO₃ and Sn₂P₂S₆.", "The values leave out spin–orbit coupling.", "The remaining notes are on the crystal's structure and ground state.", "r²SCAN+rVV10 puts Cu's and Ag's filled d levels too high, so such a compound's gap is typically 0.6 to 1.1 eV too narrow, and can close."], "caution": "Some of these results are doubtful; see the notes after them.", "values": {"powder_d_pm_per_V": null, "largest_d_with_pump_and_harmonic_polarised_alike_pm_per_V": null}, "structure": {"cell": {"a": 7.378, "b": 7.234, "c": 10.409, "alpha": 93.43, "beta": 89.21, "gamma": 119.06}, "sites": [["Ag", "1a", 0, 0, 0], ["Ag", "1a", 0.0659, 0.6698, 0.2767], ["Ag", "1a", 0.0318, 0.348, 0.6717], ["Ag", "1a", 0.3008, 0.6136, -0.1065], ["Hg", "1a", 0.3139, 0.4265, 0.3386], ["Hg", "1a", 0.8131, 0.8084, 0.5416], ["Hg", "1a", 0.6887, 0.0466, 0.2542], ["Sn", "1a", 0.3714, 1.0151, 0.6146], ["Sn", "1a", 0.6569, 0.3387, -0.0367], ["Se", "1a", -0.0422, 0.3379, 0.4113], ["Se", "1a", 0.0542, 0.0065, 0.729], ["Se", "1a", 0.4078, 0.6944, 0.658], ["Se", "1a", 0.3436, 1.0438, 0.3731], ["Se", "1a", 0.3401, 0.3562, 0.0456], ["Se", "1a", 0.6812, 0.366, 0.7123], ["Se", "1a", 0.6359, -0.0166, 0.0061], ["Se", "1a", 0.6955, 0.6849, 0.3146], ["Se", "1a", 1.0104, 0.649, 0.0267]], "relaxed_in": "r²SCAN+rVV10", "starting_structure": "a calculated one from the Materials Project"}, "ground_state": {"method": "r²SCAN+rVV10", "program": "dft", "energy_above_hull_meV_per_atom": 28, "magnetic_order": "none"}, "notes_on_the_results": {"notes": ["This run failed a check, so its figures are only in these notes, as calculated, and aren't given as values. In r²SCAN+rVV10 the least direct gap is only 0.52 eV, under our limit of 0.7 eV, below which a response of third order depends strongly on the gap, and may not be converged.", "d = χ⁽²⁾/2 in pm/V, with x along a and y in the plane of a and b: d₂₂ = −167, d₁₂ = +94.5, d₃₂ = +48.1, d₁₆ = −43.8, d₃₃ = −42.6, d₂₃ = −34.5, d₁₃ = +17.3, d₃₁ = −7.35, d₁₁ = −7.20, d₁₄ = +1.44, and symmetry gives the rest.", "Kurtz and Perry's root mean square over orientations, as for a powder, is 115 pm/V. With the pump and its harmonic polarised alike, d reaches 255 pm/V, at θ = 79° from z and φ = −65° from x.", "The electrons' refractive index at low frequency is 2.942 for light polarised at θ = 54° from z and φ = −76° from x; 3.024 at θ = 51° from z and φ = 158° from x; 3.177 at θ = 60° from z and φ = 40° from x (x lies along a, and z is normal to a and b). Miller's ratio, the powder's d over the cube of the mean susceptibility of 8.30, is 0.201 pm/V. The run bounds its own numerical error at 0.46 pm/V in an entry of d.", "The remaining notes are on the crystal's structure and ground state.", "The crystal's relaxation moved far from the starting structure."]}, "run_times": {"this_property": ["r²SCAN DFPT Raman tensors and χ⁽²⁾ with their ground state (18 atoms, 36 k-points, 144-point k-mesh for the density and further k-points of its own for the field's response): 98 min on 16 vCPUs (Intel Xeon)."]}}